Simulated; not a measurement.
{"material": "amorphous B₆₈H₂₇N₅ at 1.439 g/cm³", "nominal_atomic_percent": {"B": 68.0, "H": 27.0, "N": 5.0}, "how_its_cells_were_made": "Learned potentials (NEPs) cooled 6 melts of about 122 atoms (starting temperature 1900 to 2200 K) at 4.1 to 18 K/ps, at the stated density. Of several coolings of each, the amorphous one of lowest energy was annealed by the learned potential PET-MAD. The amorphous ones were 6 from NEP89. VASP, in r²SCAN+rVV10 without spin, then relaxed each glass's atoms at 0 K. Springs hindered gas molecules from forming while it was hot. The density is an input. So fast a quench leaves far more dangling bonds than a real film has, and the composition may really crystallise or unmix.", "remarks": ["Some of these results are doubtful; see the notes after them."], "cell": "Number 3 of 4. One cell's values scatter about the glass's.", "atoms_in_the_cell": {"B": 83, "H": 33, "N": 6}, "structure": {"method": "A learned potential's quench, last relaxed in r²SCAN+rVV10 by our DFT code.", "cubic_cell_side_angstrom": 10.539, "positions_angstrom": {"B": [[0.59, 8.73, 1.72], [8.61, 9.17, 4.28], [10.23, 9.01, 3.78], [1.19, 7.96, 0.14], [7.04, 0.69, 8.83], [2.31, 9.34, 9.96], [9.8, 6.51, 7.63], [4.54, 8.49, 7.63], [2.5, 6.73, 8.65], [0.46, 8.96, 9.49], [2.81, 10.32, 1.0], [9.29, 5.5, 8.86], [3.48, 6.62, 5.74], [8.7, 7.67, 0.2], [0.33, 1.2, 4.39], [3.09, 8.49, 8.66], [7.42, 8.6, 9.92], [8.15, 0.83, 0.53], [8.98, 0.3, 2.05], [9.18, 8.82, 9.54], [8.45, 2.5, 0.12], [1.97, 6.56, 6.64], [1.75, 8.16, 7.47], [9.83, 8.28, 5.32], [7.18, 0.0, 1.64], [6.92, 10.42, 10.35], [8.94, 5.99, 10.5], [10.17, 2.52, 10.28], [3.48, 5.84, 7.36], [3.06, 9.17, 7.0], [9.29, 1.3, 5.17], [0.22, 1.51, 6.13], [0.88, 8.95, 5.14], [9.78, 5.03, 1.13], [9.61, 6.63, 5.86], [10.06, 10.31, 10.05], [10.35, 3.88, 9.05], [1.53, 0.95, 1.24], [9.12, 7.97, 6.93], [8.08, 4.41, 0.65], [7.41, 8.88, 2.06], [0.37, 3.92, 0.37], [7.3, 0.46, 7.24], [0.48, 0.23, 7.32], [2.18, 0.66, 10.13], [2.29, 8.67, 1.31], [8.53, 4.07, 8.26], [4.81, 6.9, 6.87], [4.2, 7.03, 8.52], [0.0, 5.39, 10.1], [0.92, 0.06, 9.03], [2.3, 8.04, 5.81], [4.89, 1.68, 6.91], [0.76, 6.94, 5.17], [10.13, 8.73, 0.42], [3.01, 0.09, 6.2], [1.29, 6.46, 9.84], [6.78, 1.91, 10.22], [9.47, 0.17, 3.69], [6.01, 8.38, 4.11], [7.2, 7.19, 2.77], [7.72, 5.15, 9.51], [8.27, 10.41, 5.32], [10.44, 8.2, 8.04], [9.4, 0.52, 6.75], [6.35, 2.64, 8.67], [9.48, 3.32, 1.23], [10.31, 9.31, 6.65], [9.06, 2.58, 8.97], [0.91, 6.74, 8.06], [5.53, 10.29, 5.66], [1.44, 0.32, 5.56], [6.23, 9.16, 0.68], [10.47, 10.44, 1.25], [0.5, 1.1, 10.41], [1.01, 10.2, 3.9], [7.56, 3.45, 9.58], [8.43, 10.41, 9.56], [7.11, 7.69, 0.93], [8.63, 1.08, 8.23], [4.15, 8.25, 5.89], [1.55, 10.05, 2.24], [0.45, 5.79, 6.52]], "H": [[2.97, 1.43, 9.65], [3.53, 5.94, 4.75], [7.17, 4.5, 1.42], [1.69, 1.95, 1.84], [8.58, 2.25, 5.07], [3.07, 7.9, 1.8], [5.51, 6.28, 3.9], [5.05, 9.07, 0.73], [4.95, 7.17, 2.63], [0.52, 2.59, 6.5], [6.83, 8.15, 8.99], [0.68, 2.13, 3.75], [8.0, 8.28, 7.12], [1.03, 6.5, 4.1], [10.45, 8.14, 2.78], [9.57, 2.82, 2.31], [0.71, 3.76, 8.29], [8.22, 4.06, 7.11], [2.42, 5.9, 9.91], [6.74, 5.75, 9.2], [3.91, 0.09, 1.32], [5.45, 9.22, 7.83], [3.59, 4.66, 7.47], [10.06, 5.58, 2.15], [4.8, 6.65, 9.47], [0.49, 4.62, 6.36], [6.43, 6.7, 0.85], [6.41, 0.59, 2.34], [5.91, 6.51, 6.62], [1.49, 3.78, 0.74], [8.82, 5.98, 5.25], [5.77, 2.1, 0.29], [7.95, 6.29, 2.93]], "N": [[5.18, 9.02, 5.02], [6.93, 0.15, 5.92], [5.71, 7.09, 3.31], [5.41, 2.57, 7.71], [4.43, 0.66, 6.1], [7.4, 8.57, 3.57]]}}, "density": {"method": "It's an input.", "g_per_cm3": 1.44}, "pressure": {"method": "The static pressure at that density, in r²SCAN+rVV10 by our DFT code.", "known_error": "It was within 1.5 GPa of VASP's in 19 films. It depends on the quench, and isn't a prediction of a deposited film's stress.", "gpa": -0.6}, "thermal_conductivity": {"method": "Calculated by the harmonic theory of Allen and Feldman, in r²SCAN+rVV10 without spin, by our plane-wave PAW DFT code. That relaxed the cell's atoms again at its volume, to 0.003 eV/Å, and found its force constants by perturbation theory, at 500 eV and the k-point (¼, ¼, ¼). They were interpolated to 4×4×4 wavevectors, with the long-ranged forces of the Born charges. A mode's diffusivity sums its couplings to the others by the heat flux, and we gave that sum's delta function a Gaussian's standard deviation of 2 meV, which is four spacings of the lower half of the modes. The modes have Bose–Einstein statistics, and the structure is frozen at every temperature. Anharmonicity, the long free paths of sound waves, any electrons' heat and a film's interfaces are left out.", "known_error": "It failed its check, and can read far too low. For 17 films of silicon nitride, silicon and carbon at room temperature, it gave a median 0.7 of the measured value, and 0.4 to 1.0 for eight in ten. It told them apart no better than one constant does. Hydrogenated silicon came out at a third of the measured value, and a bulk diamond-like carbon at under a tenth. Three carbon films read 0.8 to 1.5 at room temperature, and 0.4 to 0.9 at 100 K.", "cautions": ["Some of these results are doubtful; see the notes after them."], "at_300_k_w_per_m_k": 0.532, "along_x_y_and_z_at_300_k_w_per_m_k": [0.487, 0.465, 0.643], "by_temperature_w_per_m_k": {"100 K": 0.204, "150 K": 0.305, "200 K": 0.394, "250 K": 0.47, "300 K": 0.532, "400 K": 0.62, "500 K": 0.676, "600 K": 0.713}, "notes_on_the_results": {"cautions": ["In this cell, halving or doubling the Gaussian changes the value at 100 K by 19%."]}}, "dielectric_response": {"method": "Perturbation theory in r²SCAN+rVV10 by our DFT code, on a shifted 2×2×2 mesh, with the ions' part from the harmonic modes at Γ. One soft mode can dominate that part in a cell.", "known_error": "These weren't checked against measurements, and defect levels in a quenched cell's gap can inflate them. In 16 cells the electronic constant was a median 7% above that of a method in VASP, and the static one 11%.", "electronic_dielectric_constant": 5.27, "static_dielectric_constant": 6.36, "mean_born_charges_e": {"B": 0.21, "H": -0.18, "N": -1.97}}, "notes_on_the_results": {"remarks": ["At this density 2 of the 6 melts ended with a large hole, or with no network that runs through the cell in all three directions, and are left out."]}, "run_times": ["r²SCAN+rVV10 relaxation, perturbation theory with a field and Allen–Feldman sums in our DFT code (122 atoms): 530 s on 16 vCPUs (AMD EPYC)."]}